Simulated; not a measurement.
{"formula": "Ti4GeSb7", "space_group": "Pm", "property": "electric field gradients and quadrupole couplings", "method": {"name": "r²SCAN", "program": "dft", "known_error": "In our tests on 74 crystals, 83 quadrupole couplings of various elements lay typically 10% from the measured ones, and within 25% four times in five, though small ones can be far off."}, "notes": ["The gradients are for atoms at rest. Vzz is the tensor's principal value of largest size. A coupling is the size of eQVzz/h, for the isotope's tabulated quadrupole moment Q (Stone, IAEA, INDC(NDS)-0833, 2021). A site's number counts its element's sites in the structure's order.", "Spin–orbit coupling is left out, which can move the gradients at and beside Sb. In our tests it moved some heavy elements' by next to nothing, and Bi's in Bi₂Se₃ by over half."], "caution": "Some of these results are doubtful; see the notes after them.", "values": {"sites": {"Ti1": {"Vzz_1e21_V_per_m2": -2.61, "asymmetry": 0.17, "isotope": "49Ti", "quadrupole_coupling_size_MHz": 15.6, "highest_NQR_line_MHz": 3.34}, "Ti2": {"Vzz_1e21_V_per_m2": -2.78, "asymmetry": 0.25, "isotope": "49Ti", "quadrupole_coupling_size_MHz": 16.6, "highest_NQR_line_MHz": 3.53}, "Ti3": {"Vzz_1e21_V_per_m2": -2.15, "asymmetry": 0.3, "isotope": "49Ti", "quadrupole_coupling_size_MHz": 12.9, "highest_NQR_line_MHz": 2.73}, "Ti4": {"Vzz_1e21_V_per_m2": -2.1, "asymmetry": 0.12, "isotope": "49Ti", "quadrupole_coupling_size_MHz": 12.5, "highest_NQR_line_MHz": 2.68}, "Ge": {"Vzz_1e21_V_per_m2": -14.3, "asymmetry": 0.19, "isotope": "73Ge", "quadrupole_coupling_size_MHz": 67.7, "highest_NQR_line_MHz": 11.2}, "Sb1": {"Vzz_1e21_V_per_m2": 17.2, "asymmetry": 0.22, "Vzz_axis": "at 61° to its shortest bond (to Ti)", "isotope": "121Sb", "quadrupole_coupling_size_MHz": 226, "highest_NQR_line_MHz": 67.1}, "Sb2": {"Vzz_1e21_V_per_m2": -27.3, "asymmetry": 0.3, "Vzz_axis": "at 35° to its shortest bond (to Ti)", "isotope": "121Sb", "quadrupole_coupling_size_MHz": 358, "highest_NQR_line_MHz": 106}, "Sb3": {"Vzz_1e21_V_per_m2": 6.86, "asymmetry": 0.33, "Vzz_axis": "at 54° to its shortest bond (to Ti)", "isotope": "121Sb", "quadrupole_coupling_size_MHz": 90.1, "highest_NQR_line_MHz": 26.5}, "Sb4": {"Vzz_1e21_V_per_m2": 18.1, "asymmetry": 0.11, "Vzz_axis": "at 61° to its shortest bond (to Ti)", "isotope": "121Sb", "quadrupole_coupling_size_MHz": 237, "highest_NQR_line_MHz": 71.0}, "Sb5": {"Vzz_1e21_V_per_m2": -20.4, "asymmetry": 0.25, "Vzz_axis": "at 89° to its shortest bond (to Ge)", "isotope": "121Sb", "quadrupole_coupling_size_MHz": 268, "highest_NQR_line_MHz": 79.5}, "Sb6": {"Vzz_1e21_V_per_m2": -5.7, "asymmetry": 0.5, "Vzz_axis": "at 42° to its shortest bond (to Ti)", "isotope": "121Sb", "quadrupole_coupling_size_MHz": 74.9, "highest_NQR_line_MHz": 21.5}, "Sb7": {"Vzz_1e21_V_per_m2": -27.0, "asymmetry": 0.31, "Vzz_axis": "at 35° to its shortest bond (to Ti)", "isotope": "121Sb", "quadrupole_coupling_size_MHz": 355, "highest_NQR_line_MHz": 105}}}, "structure": {"cell": {"a": 7.161, "b": 3.849, "c": 9.22, "beta": 90.55}, "sites": [["Ti", "1a", 0, 0, 0], ["Ti", "1a", 0.4944, 0, 0.1723], ["Ti", "1b", 0.4886, 0.5, 0.6662], ["Ti", "1b", 0.9874, 0.5, 0.4885], ["Ge", "1a", 0.1017, 0, 0.2848], ["Sb", "1a", 0.1848, 0, 0.6753], ["Sb", "1a", 0.6054, 0, 0.8796], ["Sb", "1a", 0.6786, 0, 0.4756], ["Sb", "1b", 0.3007, 0.5, 0.9885], ["Sb", "1b", 0.3584, 0.5, 0.3718], ["Sb", "1b", 0.8146, 0.5, 0.1902], ["Sb", "1b", 0.8818, 0.5, 0.7846]], "relaxed_in": "r²SCAN", "starting_structure": "a guess, made by putting other elements into another crystal's structure, and relaxing or resizing it with learned potentials"}, "ground_state": {"method": "r²SCAN", "program": "dft", "energy_above_hull_meV_per_atom": 51, "magnetic_order": "none"}, "notes_on_the_results": {"notes": ["By Löwdin's projections, Sb2's p orbital along the axis of Vzz holds 1.33 electrons, and the two across it 1.03 each on average; Sb5's p orbital along the axis of Vzz holds 1.29 electrons, and the two across it 1.04 each on average; Sb7's p orbital along the axis of Vzz holds 1.33 electrons, and the two across it 1.03 each on average. These counts move charge from anions to cations, so they compare only between sites with like neighbours, and to about 0.03 electron. In our tests such counts followed large changes of a gradient, but not always those of about 10%.", "At Ti1, Ti2, Ti3, Ti4 and Ge, a coarser mesh of k-points may change the gradient by up to a quarter, or by 0.04 × 10²¹ V/m² where it is small."]}, "run_times": {"this_property": ["r²SCAN single point with electric field gradients, 2 runs (12 atoms): 29 s (360 k-points) and 61 s (720 k-points) on 16 vCPUs.", "r²SCAN single point (12 atoms, 360 k-points): 32 s on 16 vCPUs (AMD EPYC).", "Together these used 33 vCPU-minutes."]}}